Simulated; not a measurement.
{"property": "migration barrier of a dopant or an impurity", "host": "GeO2", "host_structure": "α-quartz", "guest": "P", "defect": "interstitial P", "charge": 5, "unpaired_electrons": 0, "choice_of_charge": "A rough first look in r²SCAN tried the charges +5, +3, +1 and −1. This one was taken as the lowest of those over part of the gap. It needn't be the stable one at a given Fermi level.", "definition": "The highest point of the lowest path that was found on which the guest can travel without end in at least one direction, counted from the defect's lowest form (a form is a relaxed local minimum), at a fixed charge and spin. As for diffusion in equilibrium, the path needn't pass through that form, though a guest that starts there has to get out of it first. The guest may take a host atom's site while that atom stays beside it (within 3.3 Å for the lowest form, unless the path has a lower one, and about 4.7 Å on the way, or 0.3 Å more in the larger cell). It leaves out the energy to form the defect, and any trapping at others.", "method": "Plane-wave PAW DFT in our DFT code, on the host's r²SCAN lattice, with the supercell fixed and all atoms free. Forms were relaxed from many starts and joined by climbing-image elastic bands, in r²SCAN at 420 eV, in 72 sites with one mean-value k-point. The search then went on from its low forms and hops in 243 sites with the Γ point. In all it took 292 relaxations and 325 bands in r²SCAN. r²SCAN's barrier is from single points on the deciding structures, at 520 eV with one mean-value k-point. HSE06's adds to each of those the change from r²SCAN to HSE06 in the 72-site cell, where both relaxed the forms and the bands. HSE06 had no search of its own. The barrier has no spin polarisation. Single points at 420 eV, with the searches' k-points, then tested the lowest form and the highest saddle against r²SCAN's triplet and, if that lay under 2.5 eV above, against a start with opposite spins. Warnings about magnetism can come from those. A charged cell has a uniform background, and no correction, which would nearly cancel in a barrier. There is no zero-point, thermal, spin–orbit or added dispersion term.", "known_errors": "Against measured barriers of interstitials, r²SCAN missed 13 in covalent semiconductors, mostly silicon, by 0.11 eV on average (at worst 0.75 too low); 5 of H, Li and He in TiO₂, SnO₂ and In₂O₃ by 0.42 eV on average (at worst 1.15 too low); and 10 loosely measured ones, most in nitrides, by 0.43 eV on average (at worst 1.15 too low). HSE06 did about as well. None was of a halogen or in HfO₂, ZrO₂ or Al₂O₃, and a measured barrier can include trapping or be along a harder direction. The search can miss a lower form or path. A second one, with other random starts and twice the effort, moved 3 of 97 barriers by over 0.1 eV. VASP, on the same structures, came within 0.02 eV of 18 r²SCAN barriers of closed-shell defects in hosts with a gap, on average, and 0.11 at worst.", "migration_barrier_eV": {"r2SCAN": 2.29, "HSE06": 2.34}, "r2SCAN_barrier_is_for_travel": "along [0 0 1]", "directions": {"about": "These are r²SCAN's as relaxed, and those by extent count from form A. Directions and planes are in the conventional cell, and stand for their equivalents, which together may span more dimensions than one path does. All but the lowest had a lighter search, and so are upper bounds.", "r2SCAN_barriers_by_extent_of_travel_eV": {"along [0 0 1]": 2.29, "in all three dimensions": 2.59}, "if_it_never_rests_on_a_host_site": {"r2SCAN_barrier_eV": 2.51, "from_a_form_whose_r2SCAN_energy_is_eV": 0.26, "which_is": "P between the sites, with a displaced Ge atom 3.0 Å from it. Nearest to the guest are 4 O at 1.53 to 1.57 Å."}}, "path": {"about": "Structures and energies here are r²SCAN's as relaxed, before the final single points, and energies count from form A. A letter stands for all of a form's copies by symmetry, and a hop may be taken either way. Up to five of the lowest forms are listed, with those on the path. Other atoms than those named may lie well off their sites.", "forms": {"A": {"r2SCAN_energy_eV": 0.0, "is": "P 0.3 Å from a site of Ge, with a displaced Ge atom 3.0 Å from it. Nearest to the guest are 4 O at 1.53 to 1.56 Å."}, "B": {"r2SCAN_energy_eV": 0.05, "is": "P on a site of Ge, with a displaced Ge atom 3.0 Å from it. Nearest to the guest are 4 O at 1.52 to 1.58 Å."}, "C": {"r2SCAN_energy_eV": 0.12, "is": "P on a site of Ge, with a displaced Ge atom 3.2 Å from it. Nearest to the guest are 4 O at 1.53 to 1.55 Å."}, "D": {"r2SCAN_energy_eV": 0.26, "is": "P between the sites, with a displaced Ge atom 3.0 Å from it. Nearest to the guest are 4 O at 1.53 to 1.57 Å."}, "E": {"r2SCAN_energy_eV": 0.26, "is": "P 0.3 Å from a site of Ge, with a displaced Ge atom 3.0 Å from it. Nearest to the guest are 4 O at 1.52 to 1.57 Å."}, "F": {"r2SCAN_energy_eV": 0.3, "is": "P on a site of Ge, with a displaced Ge atom 3.0 Å from it. Nearest to the guest are 4 O at 1.52 to 1.59 Å."}, "G": {"r2SCAN_energy_eV": 0.31, "is": "P between the sites, with a displaced Ge atom 2.9 Å from it. Nearest to the guest are 4 O at 1.52 to 1.56 Å."}, "H": {"r2SCAN_energy_eV": 0.46, "is": "P between the sites, with a displaced Ge atom 3.0 Å from it. Nearest to the guest are 4 O at 1.53 to 1.58 Å."}, "I": {"r2SCAN_energy_eV": 0.52, "is": "P on a site of Ge, with a displaced Ge atom 3.1 Å from it. Nearest to the guest are 4 O at 1.52 to 1.58 Å."}, "J": {"r2SCAN_energy_eV": 0.59, "is": "P on a site of Ge, with a displaced Ge atom 2.9 Å from it. Nearest to the guest are 4 O at 1.51 to 1.60 Å."}, "K": {"r2SCAN_energy_eV": 0.62, "is": "P on a site of Ge, with a displaced Ge atom 3.1 Å from it. Nearest to the guest are 4 O at 1.53 to 1.55 Å."}, "L": {"r2SCAN_energy_eV": 0.66, "is": "P 0.3 Å from a site of Ge, with a displaced Ge atom 3.1 Å from it. Nearest to the guest are 4 O at 1.53 to 1.57 Å."}, "M": {"r2SCAN_energy_eV": 0.71, "is": "P between the sites, with a displaced Ge atom 3.1 Å from it. Nearest to the guest are 4 O at 1.53 to 1.57 Å."}, "N": {"r2SCAN_energy_eV": 0.71, "is": "P on a site of Ge, with a displaced Ge atom 3.1 Å from it. Nearest to the guest are 4 O at 1.53 to 1.56 Å."}, "O": {"r2SCAN_energy_eV": 0.74, "is": "P between the sites, with a displaced Ge atom 2.9 Å from it. Nearest to the guest are 4 O at 1.52 to 1.57 Å."}, "P": {"r2SCAN_energy_eV": 0.82, "is": "P on a site of Ge, with a displaced Ge atom 2.8 Å from it. Nearest to the guest are 4 O at 1.51 to 1.59 Å."}, "Q": {"r2SCAN_energy_eV": 0.89, "is": "P on a site of Ge, with a displaced Ge atom 3.0 Å from it. Nearest to the guest are 4 O at 1.51 to 1.60 Å."}, "R": {"r2SCAN_energy_eV": 1.05, "is": "P on a site of Ge, with a displaced Ge atom 3.1 Å from it. Nearest to the guest are 4 O at 1.52 to 1.56 Å."}, "S": {"r2SCAN_energy_eV": 1.07, "is": "P on a site of Ge, with a displaced Ge atom 2.5 Å from it. Nearest to the guest are 4 O at 1.51 to 1.58 Å."}, "T": {"r2SCAN_energy_eV": 1.21, "is": "P on a site of Ge, with a displaced Ge atom 2.5 Å from it. Nearest to the guest are 4 O at 1.51 to 1.61 Å."}, "U": {"r2SCAN_energy_eV": 1.74, "is": "P between the sites. Nearest to the guest are 4 O at 1.52 to 1.58 Å."}, "V": {"r2SCAN_energy_eV": 1.88, "is": "P between the sites. Nearest to the guest are 4 O at 1.50 to 1.62 Å."}}, "hops": [{"hop": 1, "between": ["E", "A"], "largest_moves": "Ge by 1.1 Å", "r2SCAN_energies_along_it_eV": [0.26, 0.38, 0.23, 0.04, 0.0]}, {"hop": 2, "between": ["L", "E"], "largest_moves": "Ge by 1.0 Å", "r2SCAN_energies_along_it_eV": [0.66, 0.78, 0.54, 0.32, 0.26]}, {"hop": 3, "between": ["K", "L"], "largest_moves": "O by 0.6 Å and Ge by 0.6 Å", "r2SCAN_energies_along_it_eV": [0.62, 0.66, 0.73, 0.69, 0.66]}, {"hop": 4, "between": ["R", "K"], "largest_moves": "Ge by 1.2 Å", "r2SCAN_energies_along_it_eV": [1.05, 1.11, 1.3, 0.72, 0.62]}, {"hop": 5, "between": ["N", "R"], "largest_moves": "Ge by 1.5 Å, Ge by 1.1 Å, O by 1.1 Å and O by 1.0 Å", "r2SCAN_energies_along_it_eV": [0.71, 0.9, 1.07, 1.36, 1.57, 1.96, 1.49, 1.24, 1.14, 1.05]}, {"hop": 6, "between": ["B", "N"], "largest_moves": "Ge by 1.4 Å and Ge by 1.2 Å", "r2SCAN_energies_along_it_eV": [0.05, 0.21, 0.39, 0.36, 0.68, 1.22, 1.04, 0.82, 0.71]}, {"hop": 7, "between": ["B", "F"], "largest_moves": "Ge by 1.1 Å", "r2SCAN_energies_along_it_eV": [0.05, 0.15, 0.45, 0.33, 0.3]}, {"hop": 8, "between": ["F", "I"], "largest_moves": "Ge by 1.1 Å", "r2SCAN_energies_along_it_eV": [0.3, 0.41, 0.69, 0.57, 0.52]}, {"hop": 9, "between": ["I", "S"], "largest_moves": "Ge by 1.1 Å and O by 0.9 Å", "r2SCAN_energies_along_it_eV": [0.52, 0.74, 1.57, 1.23, 1.07]}, {"hop": 10, "between": ["S", "T"], "largest_moves": "Ge by 1.6 Å", "r2SCAN_energies_along_it_eV": [1.07, 1.25, 1.73, 1.48, 1.38, 1.21]}, {"hop": 11, "between": ["I", "C"], "largest_moves": "Ge by 1.1 Å", "r2SCAN_energies_along_it_eV": [0.52, 0.61, 0.66, 0.23, 0.12]}, {"hop": 12, "between": ["C", "Q"], "largest_moves": "Ge by 1.4 Å and Ge by 1.4 Å", "r2SCAN_energies_along_it_eV": [0.12, 0.34, 0.8, 0.78, 0.94, 1.58, 1.04, 0.89]}, {"hop": 13, "between": ["Q", "J"], "largest_moves": "Ge by 1.2 Å", "r2SCAN_energies_along_it_eV": [0.89, 1.04, 0.83, 0.62, 0.59]}, {"hop": 14, "between": ["J", "P"], "largest_moves": "Ge by 1.4 Å", "r2SCAN_energies_along_it_eV": [0.59, 0.65, 0.9, 1.44, 0.91, 0.82]}, {"hop": 15, "between": ["P", "D"], "largest_moves": "P by 1.7 Å and Ge by 1.4 Å", "r2SCAN_energies_along_it_eV": [0.82, 0.9, 1.29, 2.11, 1.09, 0.91, 0.66, 0.26]}, {"hop": 16, "between": ["H", "D"], "largest_moves": "Ge by 1.2 Å", "r2SCAN_energies_along_it_eV": [0.46, 0.52, 0.67, 0.36, 0.26]}, {"hop": 17, "between": ["H", "M"], "largest_moves": "Ge by 1.2 Å and Ge by 1.1 Å", "r2SCAN_energies_along_it_eV": [0.46, 0.55, 0.6, 1.06, 0.83, 0.77, 0.71]}, {"hop": 18, "between": ["M", "G"], "largest_moves": "Ge by 1.5 Å", "r2SCAN_energies_along_it_eV": [0.71, 0.78, 0.86, 0.77, 0.42, 0.31]}, {"hop": 19, "between": ["G", "O"], "largest_moves": "Ge by 1.1 Å", "r2SCAN_energies_along_it_eV": [0.31, 0.42, 0.81, 0.78, 0.74]}, {"hop": 20, "between": ["V", "O"], "largest_moves": "P by 1.1 Å, Ge by 1.0 Å and O by 0.9 Å", "r2SCAN_energies_along_it_eV": [1.88, 1.93, 2.29, 1.36, 0.86, 0.74], "is_the_highest": true}, {"hop": 21, "between": ["V", "U"], "largest_moves": "Ge by 0.9 Å", "r2SCAN_energies_along_it_eV": [1.88, 1.91, 2.02, 1.83, 1.74]}], "a_sequence_of_hops_that_repeats": [1, 2, 3, 4, 5, 6, 7, 8, 9, 10, 10, 9, 11, 12, 13, 14, 15, 16, 17, 18, 19, 20, 21, 21, 20, 19, 18, 17, 16, 15, 14, 13, 12, 11, 8, 7, 6, 5, 4, 3, 2, 1], "at_the_highest_saddle": "Nearest to the guest are 3 O at 1.51 to 1.56 Å and 2 O at 1.90 to 1.99 Å."}, "r2SCAN_as_relaxed_by_sites_in_the_supercell_eV": {"72": 2.47, "243": 2.29, "72, for the larger cell's form and saddle": 2.2}, "structures": {"about": "The cells are the host's r²SCAN ones. The atoms are those within 4.5 Å of the guest, in Å from it, as r²SCAN relaxed them. The saddle needn't lie beside the lowest form.", "space_group": "P3_121 (152)", "conventional_cell_ang": [[4.986, 0.0, 0.0], [-2.493, 4.318, 0.0], [0.0, 0.0, 5.677]], "supercell_ang": [[-7.48, 12.955, 0.0], [-7.48, -12.955, 0.0], [0.0, 8.637, 17.032]], "lowest_form": ["P 0.00 0.00 0.00", "O 1.42 0.39 -0.39", "O -0.08 -0.88 1.25", "O -0.70 -0.71 -1.18", "O -0.77 1.30 0.38", "Ge -2.45 1.44 0.94", "Ge 2.55 -0.16 -1.73", "Ge 0.95 -2.17 2.01", "Ge -1.61 -0.62 -2.70", "O 1.96 -2.53 0.65", "O 1.95 -1.71 -2.23", "O -3.40 0.55 -0.16", "O -0.53 2.67 -2.20", "O 2.37 0.94 2.58", "O -0.82 -3.82 -0.27", "O 2.31 0.96 -3.03", "O -2.35 0.88 -3.09", "O -2.73 1.16 2.67", "O -0.22 -0.83 -3.96", "O -3.13 -2.52 0.75", "O -2.79 -1.84 -2.51", "O 1.78 -1.63 3.42", "O -0.15 -3.40 2.53", "O 4.11 -0.39 -1.08", "Ge 0.97 -2.24 -3.56", "O -2.53 3.25 1.38", "O 1.73 3.92 -1.14"], "highest_saddle": ["P 0.00 0.00 0.00", "O 0.11 1.51 -0.05", "O -0.19 -1.04 -1.15", "O 0.26 -0.63 1.40", "O -1.90 -0.04 0.06", "O 1.97 -0.18 -0.22", "Ge -1.92 -1.63 -0.87", "Ge 2.08 -0.83 1.62", "Ge 0.52 2.94 -1.17", "O -2.09 -2.72 0.43", "Ge 2.98 -1.38 -1.09", "O -0.25 2.38 -2.61", "Ge -3.35 0.56 1.11", "O 2.79 0.51 2.41", "O -2.53 1.04 2.53", "O 2.98 -2.22 0.61", "O 2.23 -2.34 -2.30", "O 2.22 3.03 -1.43", "O -0.24 2.33 3.29", "O -2.67 -1.92 -2.36", "O 0.07 -3.56 2.22", "O 2.45 0.96 -3.34", "O 2.01 -1.95 3.24", "Ge -1.07 -4.05 0.94", "O -0.05 -4.28 -0.45", "O -2.55 1.00 -3.41", "Ge -1.91 2.64 2.92", "O -2.09 3.57 1.44", "O -0.01 4.37 -0.38", "O -2.67 3.15 -1.52", "Ge -1.95 2.58 -3.01", "O 0.64 -0.78 -4.31"]}, "warnings_in_any_run_including_those_set_aside": {"cutoff_below_recommended": "The cutoff of 420 eV is below the recommended 500 eV.", "lost_moment": "An atom or the cell lost its initial magnetic moment.", "neb_end_point": "The first end point is at least 0.176 eV higher than another geometry on the same side of the energy maximum, so the barrier from this end point is underestimated."}, "run_times": ["a first look at one charge, with several r²SCAN relaxations side by side, in our DFT code (73 atoms): 341 s on 16 vCPUs (AMD EPYC).", "a stretch of the search, which is many r²SCAN relaxations and elastic bands, in our DFT code, 8 runs (73 to 244 atoms): 335 to 6,273 s each on 16 vCPUs (AMD EPYC).", "r²SCAN single point, in our DFT code, 2 runs (73 atoms): 19 to 21 s each on 16 vCPUs (AMD EPYC).", "r²SCAN single point, at the higher cutoff and on the finer mesh, in our DFT code, 5 runs (244 atoms): 77 to 93 s each on 16 vCPUs (AMD EPYC).", "relaxations in r²SCAN and then in HSE06, in our DFT code, 3 runs (73 atoms): 73 to 98 s each on 16 vCPUs (AMD EPYC).", "elastic bands in r²SCAN and then in HSE06, with their ends' relaxations, in our DFT code, 2 runs (73 atoms): 318 to 333 s each on 16 vCPUs (AMD EPYC).", "HSE06 single point, in our DFT code (73 atoms): 49 s on 16 vCPUs (AMD EPYC).", "r²SCAN single points that test a closed shell against spin-polarised states, in our DFT code, 3 runs (73 to 244 atoms): 47 to 158 s each on 16 vCPUs (AMD EPYC)."]}